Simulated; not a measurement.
{"material": "amorphous Si₆₈Al₃₂ oxynitride with 68% N", "family": "silicate glasses and oxynitrides", "design": {"base": "Si", "second": "Al", "second_percent": 32, "third": null, "third_percent": 0, "fourth": null, "fourth_percent": 0, "nitrogen": 68}, "nominal_atomic_percent": {"Al": 13.48, "N": 39.35, "O": 18.52, "Si": 28.65}, "method": "One cell of this glass, which learned potentials quenched from the melt and DFT then relaxed. One cell's values scatter about the glass's. Springs kept the hot anions from pairing. So fast a quench leaves more disorder than a real glass has, and the composition may really crystallise or unmix. VASP then calculated the cells in r²SCAN+rVV10 at one k-point, without spin. A learned potential proposes how the ions follow a strain or a field, and directions in which it slides are pinned. That can leave one cell's modulus a fifth too high. The moduli are Voigt's averages, an upper bound. Neighbours are counted within 1.32 times the cation's usual distance to its three nearest anions, and their means are over the cations. The mean bond length averages each kind of bond's median. The formation energy is from the elements' crystals and molecules, with no correction. The electrons' responses are plain r²SCAN's. The spectrum is of independent electrons on a finer mesh, with the empty bands raised by HSE06's shift. Tauc's line is fitted where α is 30,000 to 200,000 per cm, and no gap is given where it ends well below the cells' lowest transitions. The index is at 633 nm, from ε∞ in a finite field, with that spectrum's dispersion.", "check_against_measurements": {"summary": "Against measurements on dense films and bulk glasses of oxides and oxynitrides, this method's mean error, and its root-mean-square error in a change, were: density 1% low and 5% (45 cases); Young's modulus 18% low and 21% (29 cases); index 1% high and 3% (34 cases); dielectric constant κ 3% low and 37% (76 cases); Tauc gap 13% low and 23% (31 cases, and 1 with no value). Over amorphous materials of all sorts, they were 1% high and 2% for 50 bond lengths, and 1% high and 13% for 53 coordination numbers. No formation energy or thermal conductivity was compared.", "properties": {"density": {"bar": "met", "least_change_taken_as_resolved": "12%"}, "Young's modulus": {"bar": "missed, with an error in a change of 21% (23% among films), against a bar of 11% and 64% for predicting no change", "least_change_taken_as_resolved": "26%"}, "refractive index": {"bar": "missed, with an error in a change of 4.1% among films, against a bar of 3.5% and 19% for predicting no change", "least_change_taken_as_resolved": "7%"}, "dielectric constant κ": {"bar": "missed, with an error in a change of 37% (45% among films), against a bar of 15% and 90% for predicting no change", "least_change_taken_as_resolved": "57%"}, "Tauc gap": {"bar": "missed, with an error in a change of 23%, against a bar of 9% and 39% for predicting no change", "least_change_taken_as_resolved": "26%"}, "mean bond length": {"bar": "missed, with an error in a change of 2.7% among films, against a bar of 2% and 22% for predicting no change", "least_change_taken_as_resolved": "4%"}, "mean coordination number": {"bar": "missed, with an error in a change of 13% (15% among films), against a bar of 10% and 69% for predicting no change", "least_change_taken_as_resolved": "17%"}}}, "atoms_in_the_cell": {"Al": 13, "N": 39, "O": 19, "Si": 29}, "density_g_per_cm3": 2.738, "youngs_modulus_gpa": 174.06, "mean_coordination": 4.0, "mean_bond_length_angstrom": 1.754, "formation_energy_ev_per_atom": -1.681, "static_dielectric_constant": 7.086, "refractive_index": 1.832, "tauc_gap_ev": 4.944, "bulk_modulus_gpa": 119.21, "shear_modulus_gpa": 69.256, "electronic_dielectric_constant": 3.278, "hse06_gap_between_levels_at_gamma_ev": 4.447, "failures": [], "structure_from_the_learned_potential": {"cubic_cell_side_angstrom": 10.707, "positions_angstrom": {"Al": [[2.15, 3.014, 4.599], [5.165, 4.563, 0.342], [4.36, 3.648, 3.265], [6.499, 7.683, 8.435], [8.056, 8.171, 3.983], [7.927, 3.474, 9.897], [10.285, 6.761, 4.853], [7.913, 10.126, 7.857], [2.544, 4.472, 7.235], [5.743, 4.721, 7.711], [0.205, 1.861, 0.19], [0.566, 9.749, 0.612], [2.472, 10.438, 6.225]], "N": [[2.54, 9.756, 3.294], [3.812, 2.19, 10.039], [2.148, 8.609, 5.887], [6.755, 4.748, 6.063], [0.567, 0.62, 1.72], [1.143, 0.308, 7.412], [3.535, 4.822, 9.994], [10.552, 0.033, 9.883], [5.128, 6.257, 1.312], [6.653, 7.011, 3.788], [5.067, 2.581, 4.854], [1.378, 3.243, 0.442], [8.608, 1.058, 8.037], [7.851, 2.033, 5.653], [1.048, 7.23, 3.825], [1.731, 3.178, 8.398], [3.937, 7.797, 3.602], [1.429, 8.638, 8.589], [9.509, 5.189, 5.663], [2.64, 1.838, 6.041], [1.594, 4.432, 5.64], [10.493, 2.58, 6.529], [6.225, 8.301, 10.187], [9.162, 2.215, 10.498], [7.211, 3.983, 3.67], [5.255, 3.039, 1.649], [8.471, 3.841, 7.971], [5.222, 1.353, 7.636], [7.756, 10.025, 4.151], [6.093, 3.727, 9.393], [2.568, 3.766, 2.986], [7.389, 1.501, 2.854], [4.866, 5.225, 3.959], [3.56, 7.6, 10.033], [2.584, 6.253, 7.715], [6.363, 9.313, 7.545], [4.277, 3.646, 7.391], [8.061, 6.711, 7.691], [9.496, 9.195, 7.845]], "O": [[9.825, 1.037, 4.167], [0.13, 7.063, 6.811], [2.238, 9.851, 0.116], [3.891, 9.908, 8.668], [0.6, 5.557, 1.779], [1.535, 1.46, 3.775], [4.566, 8.966, 1.329], [4.216, 10.355, 6.101], [5.254, 6.319, 8.357], [7.823, 10.357, 9.862], [0.165, 8.212, 1.27], [7.244, 9.659, 1.598], [5.65, 0.508, 0.309], [3.398, 1.09, 1.785], [10.63, 3.172, 2.659], [9.021, 7.907, 5.469], [5.23, 10.424, 3.238], [7.542, 3.951, 0.914], [9.394, 7.066, 3.168]], "Si": [[6.68, 3.13, 5.08], [9.008, 0.81, 9.653], [2.136, 0.474, 2.539], [5.0, 10.319, 7.512], [2.808, 9.053, 9.551], [4.898, 2.604, 8.77], [2.349, 8.199, 4.237], [6.506, 5.424, 4.369], [3.593, 6.238, 9.066], [2.525, 3.411, 9.916], [4.906, 7.672, 0.386], [8.226, 0.954, 4.344], [0.275, 9.92, 8.37], [0.045, 1.615, 3.038], [1.307, 1.976, 7.253], [6.592, 9.826, 0.116], [4.543, 1.642, 0.77], [4.141, 9.294, 2.855], [5.035, 6.62, 3.042], [0.17, 7.036, 2.365], [8.282, 5.17, 6.908], [7.0, 3.103, 2.201], [1.25, 4.05, 1.96], [6.79, 10.578, 2.854], [0.028, 4.135, 5.98], [8.836, 2.379, 7.081], [1.676, 7.621, 7.21], [4.327, 2.176, 6.338], [9.308, 7.736, 7.096]]}}, "structure_relaxed_by_dft": {"cubic_cell_side_angstrom": 10.692, "positions_angstrom": {"Al": [[2.168, 2.993, 4.605], [5.166, 4.558, 0.336], [4.363, 3.636, 3.256], [6.485, 7.666, 8.413], [8.053, 8.151, 3.968], [7.919, 3.484, 9.872], [10.282, 6.762, 4.864], [7.892, 10.113, 7.859], [2.54, 4.464, 7.227], [5.722, 4.712, 7.704], [0.188, 1.848, 0.208], [0.571, 9.741, 0.618], [2.465, 10.436, 6.236]], "N": [[2.535, 9.737, 3.276], [3.797, 2.184, 10.024], [2.165, 8.607, 5.894], [6.737, 4.738, 6.054], [0.559, 0.624, 1.73], [1.125, 0.306, 7.418], [3.523, 4.813, 9.987], [10.524, 0.031, 9.888], [5.121, 6.25, 1.3], [6.648, 7.003, 3.779], [5.047, 2.573, 4.84], [1.366, 3.226, 0.451], [8.608, 1.052, 8.02], [7.836, 2.031, 5.644], [1.055, 7.224, 3.834], [1.721, 3.188, 8.387], [3.947, 7.797, 3.599], [1.41, 8.62, 8.59], [9.498, 5.179, 5.649], [2.63, 1.817, 6.049], [1.603, 4.426, 5.624], [10.479, 2.58, 6.512], [6.212, 8.288, 10.161], [9.137, 2.217, 10.495], [7.202, 3.979, 3.665], [5.254, 3.033, 1.64], [8.459, 3.833, 7.961], [5.227, 1.34, 7.628], [7.762, 10.008, 4.132], [6.081, 3.725, 9.381], [2.572, 3.738, 2.986], [7.393, 1.502, 2.842], [4.862, 5.219, 3.934], [3.541, 7.594, 10.025], [2.571, 6.242, 7.704], [6.357, 9.286, 7.509], [4.267, 3.623, 7.375], [8.045, 6.696, 7.679], [9.474, 9.18, 7.845]], "O": [[9.819, 1.027, 4.18], [0.129, 7.065, 6.788], [2.238, 9.865, 0.107], [3.875, 9.882, 8.626], [0.601, 5.544, 1.788], [1.543, 1.454, 3.786], [4.573, 8.965, 1.317], [4.211, 10.369, 6.066], [5.235, 6.305, 8.358], [7.791, 10.353, 9.83], [0.192, 8.202, 1.275], [7.239, 9.635, 1.586], [5.654, 0.522, 0.306], [3.401, 1.081, 1.788], [10.617, 3.174, 2.689], [9.002, 7.901, 5.464], [5.231, 10.421, 3.225], [7.536, 3.964, 0.907], [9.387, 7.068, 3.167]], "Si": [[6.664, 3.121, 5.071], [8.987, 0.816, 9.642], [2.134, 0.473, 2.536], [5.0, 10.295, 7.481], [2.798, 9.045, 9.533], [4.89, 2.592, 8.759], [2.362, 8.191, 4.24], [6.498, 5.42, 4.359], [3.572, 6.23, 9.06], [2.51, 3.408, 9.906], [4.897, 7.662, 0.378], [8.217, 0.95, 4.34], [0.258, 9.906, 8.373], [0.049, 1.613, 3.054], [1.293, 1.972, 7.255], [6.573, 9.81, 0.111], [4.535, 1.643, 0.768], [4.14, 9.291, 2.844], [5.039, 6.617, 3.031], [0.18, 7.027, 2.374], [8.273, 5.158, 6.897], [7.001, 3.108, 2.193], [1.253, 4.039, 1.969], [6.795, 10.562, 2.843], [0.033, 4.124, 5.94], [8.828, 2.376, 7.067], [1.673, 7.615, 7.206], [4.321, 2.145, 6.326], [9.286, 7.729, 7.09]]}}, "run_times": ["melt and quench on the learned potential PET-MAD-S 1.6, 6 runs (97 to 102 atoms): 6,593 to 8,324 s each on 4 vCPUs (AMD EPYC).", "r²SCAN+rVV10 relaxation in VASP, 6 runs (97 to 102 atoms): 225 to 381 s each on 16 vCPUs (AMD EPYC, Intel Xeon).", "r²SCAN response to a field in VASP, 4 runs (97 to 102 atoms): 371 to 1,039 s each on 16 vCPUs (AMD EPYC, Intel Xeon).", "r²SCAN+rVV10 force constants in VASP, 4 runs (97 to 102 atoms): 329 to 453 s each on 16 vCPUs (AMD EPYC, Intel Xeon).", "r²SCAN+rVV10 elastic constants in VASP, 6 runs (97 to 102 atoms): 447 to 758 s each on 16 vCPUs (AMD EPYC, Intel Xeon).", "HSE06 levels in VASP, 4 runs (97 to 102 atoms): 77 to 129 s each on 16 vCPUs (AMD EPYC, Intel Xeon).", "r²SCAN optical spectrum in VASP, 4 runs (97 to 102 atoms): 241 to 420 s each on 16 vCPUs (AMD EPYC, Intel Xeon)."]}